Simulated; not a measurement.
{"material": "GaN with Sc on 25% of the cation sites, as a (0001) film at +2% biaxial strain", "wanted": "its permittivity, stiffness and piezoelectric constants", "series": ["GaN with n Sc on cation sites, in a cell of 48 formula units, as a film at +2% strain: the number n changes", "GaN with 12 Sc on cation sites, in a cell of 48 formula units, as a film: the strain changes"], "method": "Plane-wave PAW DFT in our DFT code, at 0 K, in a neutral periodic cell of 48 formula units, Ga36Sc12N48, with a smooth cutoff centred at 570 eV (510 in HSE06). Structures were searched with the learned potential PET-MAD, and relaxed on the forces of r²SCAN+rVV10. The cations are in one fixed quasi-random arrangement. The film is a bulk cell with no surfaces, whose plane is held at this strain from the same composition's stress-free wurtzite phase (positive is tensile). Its height is free. Values in r²SCAN, PBEsol and LDA are each relaxed again in that functional, on its own lattice. Gaps are between the last filled and the first empty level on four k-points that include Γ, after a search for lower electronic states, and HSE06's are on the r²SCAN+rVV10 structures. Optical permittivities and Born charges are by perturbation theory, on k-points that our DFT code refines. The ions' harmonic response, the stiffness and the Berry phases are by finite differences on a shifted 2×2×2 k-mesh.", "definitions": "Permittivities are relative and at fixed strain, stiffnesses are at fixed field, and piezoelectric constants are the proper ones. All are those of one domain, with no part from moving walls, hopping defects or a change of phase. Axis 3 is c, from a cation to the anion that it bonds along c, and the tensors are averaged about it. d33f = e33/C33 and e31f = e31 − e33·C13/C33 are a clamped film's, kt² = e33²/(e33² + ε₀·ε33·C33), and the sound speed is the longitudinal one at open circuit. Stiffnesses are the slopes of the stress in the strained state, and C13 is that of σ3. The effective polar frequency is that at which one vibration with all the Born charges' strength would give the ions' part of the permittivity. The shifts are means along axis 3, for a field or a strain along it, and linearity is tested only there. Coordinations are Hoppe's effective ones.", "known_errors": ["Mean errors of r²SCAN+rVV10 against measurements at room temperature, with marks that were set beforehand: undoped wurtzites' stiffness, 5% on 15 values (mark 10%); undoped wurtzites' piezoelectric constants, 17% on 6 values (mark 20%); undoped wurtzites' static permittivity, 8% on 5 values (mark 15%); d33 in wurtzite alloys other than AlScN, 57% on 4 values (mark 30%), which misses; their gain in d33, 37% on 6 changes with doping (mark 50%); wurtzites' optical permittivity, 12% on 11 values (mark 10%) and 37% on 5 changes with doping (mark 50%), which misses.", "For GaN alone, the sizes were off by these amounts: static permittivity +0 to +1% (2 values); stiffness −2 to +5% (5 values); optical permittivity +1% (1 value).", "Most alloys' measured values are films' or resonators', and laboratories differ by up to about half, so that error may not all be the method's. Strained films, GaN's piezoelectric constants and hosts other than AlN, GaN and ZnO weren't checked against measurements.", "Against denser k-meshes, in three alloys, the semilocal permittivities, stiffnesses and e33 moved by 0.2% at most, and the shears' e by under 2%.", "In 8 polar cells VASP, along our DFT code's patterns of shifts, differed on average by 12.6% in the ions' part of ε33, 1.2% in e33 and 0.3% in C33.", "In 12 nitride alloys, the standard deviation between two or three quasi-random arrangements was 0 to 8% in e33, 1 to 12% in d33f and 0 to 5% in ε33."], "phases": {"wurtzite": {"static_permittivity_33": {"r²SCAN+rVV10": 13.7, "r²SCAN": 13.71, "PBEsol": 14.52, "LDA": 14.15}, "static_permittivity_11": {"r²SCAN+rVV10": 10.91, "r²SCAN": 11.01, "PBEsol": 11.53, "LDA": 11.16}, "optical_permittivity_33": {"r²SCAN+rVV10": 5.9, "r²SCAN": 5.88, "PBEsol": 6.45, "LDA": 6.31}, "optical_permittivity_11": {"r²SCAN+rVV10": 5.79, "r²SCAN": 5.78, "PBEsol": 6.28, "LDA": 6.17}, "e33_C_per_m2": {"r²SCAN+rVV10": 2.09, "r²SCAN": 1.99, "PBEsol": 2.07, "LDA": 2.2}, "e31_C_per_m2": {"r²SCAN+rVV10": -0.4, "r²SCAN": -0.36, "PBEsol": -0.39, "LDA": -0.44}, "e15_C_per_m2": {"r²SCAN+rVV10": -0.16, "r²SCAN": -0.14, "PBEsol": -0.16, "LDA": -0.19}, "d33f_pm_per_V": {"r²SCAN+rVV10": 9.17, "r²SCAN": 8.67, "PBEsol": 9.65, "LDA": 9.76}, "e31f_C_per_m2": {"r²SCAN+rVV10": -1.43, "r²SCAN": -1.3, "PBEsol": -1.42, "LDA": -1.57}, "thickness_coupling_kt2_percent": {"r²SCAN+rVV10": 13.6, "r²SCAN": 12.4, "PBEsol": 13.5, "LDA": 14.6}, "C33_GPa": {"r²SCAN+rVV10": 228, "r²SCAN": 229, "PBEsol": 215, "LDA": 225}, "C11_GPa": {"r²SCAN+rVV10": 280, "r²SCAN": 277, "PBEsol": 265, "LDA": 283}, "C12_GPa": {"r²SCAN+rVV10": 123, "r²SCAN": 118, "PBEsol": 117, "LDA": 127}, "C13_GPa": {"r²SCAN+rVV10": 112, "r²SCAN": 109, "PBEsol": 107, "LDA": 116}, "C44_GPa": {"r²SCAN+rVV10": 89, "r²SCAN": 89, "PBEsol": 83, "LDA": 87}, "sound_speed_along_c_km_per_s": {"r²SCAN+rVV10": 7.09, "r²SCAN": 7.08, "PBEsol": 6.88, "LDA": 6.99}, "gap_eV": {"r²SCAN+rVV10": 2.51, "r²SCAN": 2.52, "PBEsol": 2.08, "LDA": 2.28, "HSE06": 3.33}, "lattice_constants_A": {"r²SCAN+rVV10": [3.332, 5.096], "r²SCAN": [3.339, 5.114], "PBEsol": [3.334, 5.1], "LDA": [3.304, 5.049]}, "what_explains_them_in_r²SCAN+rVV10": {"c_over_a": 1.529, "mean_u": 0.3919, "least_and_most_buckling_of_a_column_A": [0.4, 0.6], "volume_per_cation_site_A3": 24.5, "density_g_per_cm3": 5.254, "by_element": {"Ga": {"coordination": 4.0, "bond_A": 1.971, "bader_charge_e": 1.64, "born_charge_11_33_e": [2.72, 2.81], "shift_against_N_pm_per_MV_per_cm": 0.29, "shift_against_N_pm_per_percent_of_strain": 1.03}, "Sc": {"coordination": 4.0, "bond_A": 2.095, "bader_charge_e": 1.91, "born_charge_11_33_e": [2.99, 3.4], "shift_against_N_pm_per_MV_per_cm": 0.52, "shift_against_N_pm_per_percent_of_strain": 2.62}, "N": {"coordination": 3.9, "bond_A": 1.995, "bader_charge_e": -1.71, "born_charge_11_33_e": [-2.79, -2.96]}}, "mean_stress_in_the_plane_GPa": 6.3, "effective_polar_frequency_11_33_per_cm": [519, 447], "ions'_part_of_the_permittivity_33": {"linear": 7.8, "between fields of ±1 MV/cm": 7.8}, "with_the_ions_clamped": {"e33_C_per_m2": -0.77, "C33_GPa": 359}, "ions'_part_of_e33_C_per_m2": {"linear": 2.86, "between strains of ±0.5%": 2.86}}}}, "changes": {"from": "GaN with Sc on 25% of the cation sites, as a (0001) film at 0% biaxial strain", "the wurtzite phase's static permittivity along c": {"r²SCAN+rVV10": 1.2, "r²SCAN": 1.14, "PBEsol": 1.31, "LDA": 1.33, "methods_agree_on_the_sign": "yes"}, "the wurtzite phase's e33, in C/m²": {"r²SCAN+rVV10": 0.57, "r²SCAN": 0.56, "PBEsol": 0.59, "LDA": 0.62, "methods_agree_on_the_sign": "yes"}, "the wurtzite phase's d33 with its plane clamped, in pm/V": {"r²SCAN+rVV10": 3.53, "r²SCAN": 3.36, "PBEsol": 3.88, "LDA": 3.88, "methods_agree_on_the_sign": "yes"}, "the wurtzite phase's thickness coupling kt², in %": {"r²SCAN+rVV10": 6.4, "r²SCAN": 6.0, "PBEsol": 6.7, "LDA": 7.0, "methods_agree_on_the_sign": "yes"}, "the wurtzite phase's C33, in GPa": {"r²SCAN+rVV10": -41, "r²SCAN": -41, "PBEsol": -41, "LDA": -44, "methods_agree_on_the_sign": "yes"}}, "r²SCAN+rVV10_structure_of_the_wurtzite_phase": {"cell_A": [[9.997, 0.0, 0.0], [0.0, 11.543, 0.0], [0.0, 0.0, 10.193]], "fractional_positions": {"Ga": "0.9987 0.0036 0.0012; 0.1629 0.2512 0.0011; 0.9993 0.1637 0.2523; 0.1621 0.4130 0.2500; 0.9944 0.0006 0.5028; 0.1550 0.2530 0.5028; 0.9951 0.1692 0.7525; 0.1600 0.4171 0.7524; 0.0002 0.4995 0.0010; 0.0026 0.6700 0.2534; 0.1571 0.9173 0.2548; 0.9950 0.4984 0.5028; 0.1577 0.7521 0.5066; 0.9917 0.6645 0.7496; 0.1605 0.9202 0.7493; 0.3309 0.1726 0.2603; 0.5032 0.4095 0.2573; 0.5087 0.2479 0.5038; 0.3339 0.4973 0.0064; 0.5010 0.7485 0.9987; 0.5071 0.9199 0.2546; 0.5095 0.7508 0.5035; 0.5022 0.9136 0.7485; 0.8359 0.2481 0.0024; 0.6686 0.1614 0.2548; 0.6730 0.9977 0.5055; 0.8338 0.2498 0.5027; 0.6750 0.1655 0.7508; 0.8371 0.4173 0.7549; 0.6652 0.5013 0.9997; 0.8378 0.7490 0.0024; 0.8368 0.9187 0.2529; 0.6765 0.5014 0.5040; 0.8340 0.7503 0.5014; 0.6758 0.6705 0.7543; 0.8395 0.9151 0.7509", "Sc": "0.1576 0.7509 0.9893; 0.3296 0.0016 0.0055; 0.5012 0.2536 0.9972; 0.3327 0.9953 0.4828; 0.3280 0.1651 0.7360; 0.5047 0.4195 0.7387; 0.3309 0.6722 0.2448; 0.3282 0.4964 0.4857; 0.3335 0.6669 0.7408; 0.6719 0.9957 0.9914; 0.8352 0.4135 0.2426; 0.6687 0.6693 0.2424", "N": "0.9993 0.0024 0.1934; 0.1636 0.2482 0.1948; 0.9966 0.1643 0.4439; 0.1494 0.4116 0.4400; 0.9976 0.0049 0.6937; 0.1503 0.2560 0.6929; 0.9987 0.1686 0.9444; 0.1657 0.4173 0.9462; 0.0096 0.5073 0.1915; 0.1578 0.7581 0.1935; 0.9981 0.6642 0.4462; 0.1496 0.9121 0.4455; 0.9980 0.5007 0.6950; 0.1525 0.7544 0.7019; 0.9868 0.6574 0.9394; 0.1572 0.9252 0.9404; 0.3315 0.0030 0.2189; 0.5009 0.2450 0.2043; 0.3309 0.1793 0.4562; 0.5146 0.4127 0.4531; 0.3326 0.9873 0.6907; 0.5122 0.2431 0.6967; 0.3247 0.1721 0.9414; 0.4998 0.4269 0.9430; 0.3342 0.4886 0.2062; 0.4998 0.7625 0.1901; 0.3322 0.6785 0.4553; 0.5163 0.9121 0.4456; 0.3215 0.4938 0.6880; 0.5149 0.7511 0.6945; 0.3376 0.6611 0.9524; 0.4966 0.9085 0.9395; 0.6698 0.9994 0.1968; 0.8335 0.2379 0.1937; 0.6706 0.1627 0.4475; 0.8339 0.4146 0.4468; 0.6717 0.9986 0.7001; 0.8339 0.2524 0.6945; 0.6769 0.1700 0.9411; 0.8337 0.4150 0.9506; 0.6569 0.4944 0.1910; 0.8450 0.7565 0.1936; 0.6707 0.6648 0.4463; 0.8342 0.9156 0.4452; 0.6826 0.5084 0.6963; 0.8352 0.7529 0.6926; 0.6702 0.6681 0.9500; 0.8469 0.9096 0.9414"}}, "run_times": ["one phase's search with PET-MAD, and its r²SCAN+rVV10 relaxations in our DFT code, 2 runs (96 atoms): 131 to 198 s each on 4 vCPUs (AMD EPYC).", "one phase's r²SCAN+rVV10 relaxations in our DFT code as a clamped film, with starts and steps from PET-MAD (96 atoms): 181 s on 8 vCPUs (AMD EPYC).", "r²SCAN+rVV10 relaxations and responses to fields and strains, for 1 phase, in our DFT code (96 atoms): 135 s on one H200.", "the phases relaxed again in r²SCAN, in our DFT code, with steps from PET-MAD (96 atoms): 125 s on 8 vCPUs (AMD EPYC).", "r²SCAN relaxations and responses to fields and strains, for 1 phase, in our DFT code (96 atoms): 75 s on one H200.", "the phases relaxed again in PBEsol, in our DFT code, with steps from PET-MAD (96 atoms): 64 s on 8 vCPUs (AMD EPYC).", "PBEsol relaxations and responses to fields and strains, for 1 phase, in our DFT code (96 atoms): 75 s on one H200.", "the phases relaxed again in LDA, in our DFT code, with steps from PET-MAD (96 atoms): 64 s on 8 vCPUs (AMD EPYC).", "LDA relaxations and responses to fields and strains, for 1 phase, in our DFT code (96 atoms): 66 s on one H200.", "HSE06 single points in our DFT code, with a search for lower electronic states (96 atoms): 15 s on one H200."]}